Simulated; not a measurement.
{"formula": "PdCuZn2", "space_group": "Pmmn", "property": "plasma frequency and Fermi velocity", "method": {"name": "r²SCAN", "program": "The DFT code and BoltzTraP2 26.3.1", "known_error": "In our tests on 28 metals, its plasma frequencies missed the measured ones by 13% in the median and were mostly too high, most of all in the magnets Fe and FeSn, at 1.7 and 2.6 times the measured."}, "notes": ["BoltzTraP2 interpolated the bands from 5820 irreducible k-points. The sums over the Fermi surface are at 300 K, without spin–orbit coupling. The plasma frequency is Drude's, unscreened. All electrons are taken to have one mean free path λ, which isn't calculated. Correlations that make electrons heavier are left out."], "caution": "The crystal's structure or ground state is in some doubt; see the notes after the results.", "values": {"plasma_frequency_eV": 7.99, "rms_fermi_velocity_1e5_m_per_s": 10.5, "resistivity_times_mean_free_path_1e-16_ohm_m2": 8.46, "lowest_plasma_frequency_eV": 6.7, "highest_plasma_frequency_eV": 8.92, "resistivity_times_mean_free_path_along_best_axis_1e-16_ohm_m2": 7.03, "resistivity_times_mean_free_path_along_worst_axis_1e-16_ohm_m2": 10.7}, "structure": {"origin_choice": 2, "cell": {"a": 4.32, "b": 5.464, "c": 4.5}, "sites": [["Pd", "2a", 0.25, 0.25, 0.1853], ["Cu", "2b", 0.25, 0.75, 0.1904], ["Zn", "4e", 0.25, 0.4994, 0.689]], "relaxed_in": "r²SCAN", "starting_structure": "a calculated one from the Alexandria database"}, "ground_state": {"method": "r²SCAN", "program": "dft", "energy_above_hull_meV_per_atom": 21, "magnetic_order": "none"}, "notes_on_the_results": {"notes": ["The plasma frequency is 8.92 eV along a, 8.18 along c and 6.70 along b, with a root mean square of 7.99. On their own k-mesh, these sums have 0.29 states per eV and atom at the Fermi level.", "The resistivity times λ is 7.03 × 10⁻¹⁶ Ω m² along a, 8.39 along c and 10.7 along b, with a harmonic mean of 8.46.", "The remaining notes are on the crystal's structure and ground state.", "Another structure of this formula, one from Alexandria in space group P4/mmm, lies 6 meV per atom below the crystal."]}, "run_times": {"this_property": ["r²SCAN single point with band energies (8 atoms, 420 k-points, bands at 128 k-points): 27 s on 4 vCPUs (Intel Xeon).", "r²SCAN single point with band energies, 12 runs (8 atoms, 420 k-points): from 7 s (bands at 320 k-points) to 36 s (bands at 1,455 k-points) on 16 vCPUs, summing to 3.9 min.", "BoltzTraP2, band interpolation and Boltzmann transport, 4 runs (8 atoms, 6 bands): from 10 s (324 irreducible k-points) to 38 s (2,156 irreducible k-points) on 4 vCPUs (AMD EPYC), summing to 75 s.", "BoltzTraP2, band interpolation and Boltzmann transport (8 atoms, 6 bands, 5,820 irreducible k-points): 2.1 min on 32 vCPUs (AMD EPYC).", "Together these used 2.3 vCPU-hours."]}}